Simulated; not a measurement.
{"formula": "Ca12MgZn5", "space_group": "Immm", "property": "plasma frequency and Fermi velocity", "method": {"name": "r²SCAN", "program": "The DFT code and BoltzTraP2 26.3.1", "known_error": "In our tests on 28 metals, its plasma frequencies missed the measured ones by 13% in the median and were mostly too high, most of all in the magnets Fe and FeSn, at 1.7 and 2.6 times the measured."}, "notes": ["BoltzTraP2 interpolated the bands from 3187 irreducible k-points. The sums over the Fermi surface are at 300 K, without spin–orbit coupling. The plasma frequency is Drude's, unscreened. All electrons are taken to have one mean free path λ, which isn't calculated. Correlations that make electrons heavier are left out."], "structure": {"cell": {"a": 10.142, "b": 10.338, "c": 11.014}, "sites": [["Ca", "8l", 0, 0.1947, 0.2664], ["Ca", "8m", 0.3017, 0, 0.1749], ["Ca", "8n", 0.2238, 0.3184, 0], ["Mg", "2a", 0, 0, 0], ["Zn", "2c", 0.5, 0.5, 0], ["Zn", "4h", 0, 0.3636, 0.5], ["Zn", "4j", 0.5, 0, 0.3853]], "relaxed_in": "r²SCAN", "starting_structure": "a calculated one from the Alexandria database"}, "values": {"plasma_frequency_eV": 2.79, "rms_fermi_velocity_1e5_m_per_s": 3.18, "resistivity_times_mean_free_path_1e-16_ohm_m2": 22.0, "lowest_plasma_frequency_eV": 2.31, "highest_plasma_frequency_eV": 3.36, "resistivity_times_mean_free_path_along_best_axis_1e-16_ohm_m2": 15.8, "resistivity_times_mean_free_path_along_worst_axis_1e-16_ohm_m2": 29.3}, "ground_state": {"method": "r²SCAN", "program": "dft", "energy_above_hull_meV_per_atom": 15, "magnetic_order": "none"}, "notes_on_the_results": {"notes": ["The plasma frequency is 3.36 eV along a, 2.58 along c and 2.31 along b, with a root mean square of 2.79. On their own k-mesh, these sums have 0.94 states per eV and atom at the Fermi level.", "The resistivity times λ is 15.8 × 10⁻¹⁶ Ω m² along a, 25.6 along c and 29.3 along b, with a harmonic mean of 22.0."]}, "run_times": {"this_property": ["r²SCAN single point with band energies, 12 runs (18 atoms, 96 k-points): from 14 s (bands at 27 k-points) to 3.1 min (bands at 1,593 k-points) on 16 vCPUs (AMD EPYC), summing to 14 min.", "BoltzTraP2, band interpolation and Boltzmann transport, 5 runs (18 atoms): from 3 s (12 bands, 27 irreducible k-points) to 9 s (13 bands, 1,166 irreducible k-points) on 4 vCPUs (Intel Xeon), summing to 21 s.", "BoltzTraP2, band interpolation and Boltzmann transport (18 atoms, 13 bands, 3,187 irreducible k-points): 41 s on 32 vCPUs (AMD EPYC).", "Together these used 4.1 vCPU-hours."]}}